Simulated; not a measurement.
{"formula": "CoAs2", "space_group": "Pnnm", "property": "relaxed structure and formation energy", "method": {"name": "r²SCAN", "program": "dft", "known_error": "On compounds other than oxides and halides in our tests, it missed measured formation enthalpies by 0.06 eV per atom and volumes by 1.6% on average. Its competing phases and elements may have used any of our builds. Put on one zero, their energies agreed within 0.13 meV per atom in nine of ten, but about one magnetic run in fifty ended in another state."}, "notes": ["A learned potential took the relaxation's first steps, and DFT finished it. No distortion of lower symmetry was looked for, except any that an order of spins or orbitals brings, so the crystal may be unstable against one.", "The hull is built from a list of measured and predicted phases of these elements, in the same method. Most of those were relaxed by a learned potential and then loosely by DFT, which in a few left the potential's cell as it was.", "In our tests the cohesive energies of 22 transition metals missed by 0.4 eV per atom on average, and a compound carries its elements' errors in proportion.", "The states at the Fermi level are averaged over about 0.1 eV.", "A real form can lie above another if it is made at high pressure or temperature. DFT can also misrank two forms, as r²SCAN puts rutile above anatase, and hcp Co above bcc.", "r²SCAN puts the magnetic metals Cr, Fe and Co too low in energy beside many of their compounds, so one that has been made can seem unstable, most of all where that element is among its competing phases. In our tests, the formation energies of CoSb, Co₂P, Zr₂Co, HfCo₂, FeGe, FeSi and Cr₃Si lay about 0.1 to 0.2 eV per atom above measured ones, but those of Pt's alloys with Cr or Fe (CrPt₃, FePt, FePt₃ and Fe₃Pt) lay about as far below."], "structure": {"cell": {"a": 5.068, "b": 5.857, "c": 3.103}, "sites": [["Co", "2a", 0, 0, 0], ["As", "4g", 0.1874, 0.3655, 0]], "relaxed_in": "r²SCAN", "before_relaxation": {"source": "a calculated one from the Materials Project", "space_group": "Pnnm", "cell": {"a": 5.064, "b": 5.856, "c": 3.1}, "sites": [["Co", "2a", 0, 0, 0], ["As", "4g", 0.1873, 0.3653, 0]]}}, "values": {"formation_energy_eV_per_atom": -0.257, "energy_above_hull_meV_per_atom": 20, "cohesive_energy_eV_per_atom": 3.75, "band_gap_eV": 0.0, "states_at_fermi_level_per_eV_per_atom": 0.28, "unenhanced_sommerfeld_coefficient_mJ_per_K2_per_mol_of_atoms": 0.66, "density_g_per_cm3": 7.53, "volume_Å3_per_atom": 15.35, "magnetic_order": "none", "dimensions_of_bonding": 3, "is_polar": false, "nearest_neighbours_Å": {"Co–As": 2.34}, "neighbours": {"Co": "6 As (2 at 2.34 and 4 at 2.35 Å) [CoAs₆ octahedron, angles 82 to 98°]", "As": "3 Co (1 at 2.34 and 2 at 2.35 Å) and 1 As at 2.47 Å"}, "shortest_distances_of_other_pairs_Å": {"Co–Co": 3.1}, "lowest_mixture_of_other_formulas": [{"formula": "CoAs3", "space_group": "Im-3", "share_of_atoms": 0.667, "formation_energy_eV_per_atom": -0.285, "structure_is_from": "the Materials Project"}, {"formula": "CoAs", "space_group": "Pnma", "share_of_atoms": 0.333, "formation_energy_eV_per_atom": -0.19, "structure_is_from": "the Materials Project"}], "energy_above_that_mixture_meV_per_atom": -3}, "measured": ["Measured at an unlisted temperature, in space group P2_1/c: a = 5.911 Å, b = 5.868 Å, c = 5.959 Å and β = 116.43° (Acta Chemica Scandinavica, 1971; COD 9009908). The relaxed volume is 0.5% smaller. The relaxed crystal is more symmetric than the measured one: its cell's shape differs by strains of up to 0.8%, and its atoms are displaced by up to 0.18 Å. The measured crystal has twice as many atoms in its primitive cell.", "Measurements find no magnetic order, from its diamagnetism, for the crystal whose published structure has space group P2_1/c (quoted by Tan et al., Chemistry of Materials, 2018).", "The measured thermal conductivity of the lattice is 11.7 W/(m K), at 300 K, on a polycrystal, for the crystal whose published structure has space group P2_1/c (Goto et al., AIP Advances, 2015).", "Measured on CoAs2 (P21/c): band gap 0.35 eV (thermal gap, approximate).", "Measured: density 7.2 g/cm³ (orthorhombic).", "Measured: density 7.2 g/cm³ (safflorite, orthorhombic, mineral, specific gravity).", "Measured: formation enthalpy -22 kcal/mol (marcasite, 298 K).", "Measured on CoAs2 (P21/c): volume 15.42 Å³/atom (diffraction)."], "notes_on_the_results": {"notes": ["Through its 6 As, Co shares edges with 2 Co, and corners with 8 Co (Co–As–Co 125°).", "The formation energy is relative to ferromagnetic fcc Co (lower in r²SCAN than its usual form) and black As (not its usual form).", "The crystal lies 20 meV per atom above another structure of this formula, a measured one (COD 9009908) in space group P2_1/c. That structure has a formation energy of −0.277 eV per atom and 15.3 Å³ per atom, and is listed with 12 atoms in its primitive cell. On its own mesh of k-points, that structure's gap is 0.4 eV in r²SCAN (a full calculation, which looks between those k-points, may find it up to 1 eV narrower, or closed).", "The relaxed crystal is itself among the listed phases, one from the Materials Project, and the Materials Project or the COD lists a sample in its space group.", "No lower state came from starting with parallel or opposed spins."]}, "run_times": {"relaxation_and_ground_state": ["The learned potential PET-OMat, first guess at the structure, which DFT may not use (6 atoms): 6 s on 4 vCPUs (Intel Xeon).", "r²SCAN single point, 12 runs: from 5 s (6 atoms, 320 k-points, light settings) to 23 s (12 atoms, 180 k-points, spin-polarised, light settings) on 4 vCPUs (AMD EPYC), summing to 2.1 min.", "r²SCAN single point, 2 runs (12 atoms, spin-polarised, light settings): 7 s (180 k-points) and 8 s (160 k-points) on 16 vCPUs (AMD EPYC).", "r²SCAN relaxation (6 atoms, 420 k-points, 6 steps): 13 s on 4 vCPUs (AMD EPYC).", "r²SCAN single point with band energies (6 atoms, 480 k-points, bands at 390 k-points): 8 s on 16 vCPUs (AMD EPYC).", "Together these used 16 vCPU-minutes."]}}